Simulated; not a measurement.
{"formula": "ZnBeSe2", "space_group": "I-42d", "property": "piezoelectric response", "method": {"name": "r²SCAN, from the Berry phases and stresses of strained cells, the Born charges and the vibrations at Γ, at 0 K", "program": "dft", "known_error": "In our tests of r²SCAN on three crystals like wurtzite, d₃₃ was 2 to 20% from the measured one, and a soft crystal's coefficients, or those whose electrons' and atoms' parts largely cancel, can be much further off."}, "notes": ["The coefficients are the independent ones of one domain, in Voigt's notation, with x along a and y in the plane of a and b. e is for a held strain, and d for a free crystal.", "The remaining notes are on the crystal's structure and ground state.", "The gap in r²SCAN is typically 20 to 30% too narrow, by our tests."], "caution": "Some of these results are doubtful; see the notes after them.", "structure": {"cell": {"a": 5.434, "c": 10.708}, "sites": [["Zn", "4a", 0, 0, 0], ["Be", "4b", 0, 0, 0.5], ["Se", "8d", 0.2813, 0.25, 0.125]], "relaxed_in": "r²SCAN", "starting_structure": "a calculated one, made by putting other elements into a structure from the Materials Project or the Crystallography Open Database and relaxing it with the learned potential PET-OMat"}, "values": {"largest_longitudinal_e_C_per_m2": 0.11, "largest_longitudinal_d_pC_per_N": 1.0, "largest_shear_d_pC_per_N": 2.1, "size_of_hydrostatic_d_pC_per_N": 0.0, "largest_longitudinal_g_mV_m_per_N": 12.7, "largest_thickness_coupling_k2_percent": 0.1, "largest_shear_thickness_coupling_k2_percent": 0.2, "largest_clamped_film_e31f_C_per_m2": 0.11, "largest_harvesting_figure_GPa": 0.2, "e_C_per_m2": {"e14": -0.08, "e36": -0.11}, "d_pC_per_N": {"d14": -1.5, "d36": -2.1}, "elastic_constants_GPa": {"C11": 111, "C12": 54.1, "C13": 53.6, "C33": 106, "C44": 53.8, "C66": 54.3}}, "ground_state": {"method": "r²SCAN", "program": "dft", "energy_above_hull_meV_per_atom": 10, "magnetic_order": "none"}, "notes_on_the_results": {"notes": ["The longitudinal e is largest in size along (x, y, z) = (0.58, 0.58, 0.58), at −0.11 C/m². Of that, −0.77 comes from the electrons with the atoms held, and +0.66 from the atoms' shifts.", "A plate's most nearly longitudinal thickness vibration has a coupling k² of up to 0.1%, with the plate's normal along (x, y, z) = (0.57, 0.57, 0.59). Along it, the static permittivity with the cell held is 8.6, and the stiffness against stretching is 144 GPa. A shear thickness vibration's k² is up to 0.2%, with the normal along (x, y, z) = (0.70, 0.00, 0.71).", "In a film that its substrate holds in the plane, the transverse coefficient e₃₁,f, which is the charge on its faces for a stretch in the plane, is up to 0.11 C/m² in size, with the film's normal along c. The harvesting figure e₃₁,f²/ε is up to 0.2 GPa, with the normal along c, where the film's relative permittivity is 8.6.", "In size, the largest longitudinal d is 1.0 pC/N, along (x, y, z) = (0.58, 0.58, 0.58). The largest voltage coefficient g of a plate with electrodes on its faces, which is d over the free crystal's permittivity, both along its normal, is 12.7 mV m/N, along (x, y, z) = (0.58, 0.58, 0.58). The largest shear coefficient of any cut is 2.1 pC/N in size, with the field along c, and the shear in the plane normal to the field. The crystal isn't polar, so an equal pressure on all sides gives no polarisation.", "The electrons' and the atoms' parts largely cancel, so e and the figures that follow from it are rough."]}, "run_times": {"this_property": ["r²SCAN DFPT Γ-point phonons, permittivity and Born charges with their ground state (8 atoms, 75 k-points, 144-point k-mesh for the field's response in a reduced basis): 3.7 min on 16 vCPUs (Intel Xeon).", "r²SCAN single point with Berry-phase polarisation, 5 runs (8 atoms, 5×5×5 k-mesh): 20 to 39 s each on 4 vCPUs (Intel Xeon), summing to 2.5 min.", "Together these used 70 vCPU-minutes."]}}